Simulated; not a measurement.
{"formula": "Sr2GdSbO6", "space_group": "P2_1/c", "property": "band gap", "method": {"name": "HSE06, without phonons or spin–orbit coupling, but for the values that name the coupling", "program": "dft"}, "notes": ["That is with the moments along c, and is only an estimate, since a magnet's band edges may be other states in the two methods.", "Coordinates of k are in the reciprocal axes of the conventional cell.", "The remaining notes are on the crystal's structure and ground state.", "r²SCAN can choose the wrong magnetic order, or give one to a crystal that really has none."], "caution": "The crystal's structure or ground state is in some doubt; see the notes after the results.", "values": {"band_gap_eV": 5.61, "gap_type": "indirect", "valence_top_at": "zone-boundary point k = (0, 0.5, 0.5)", "conduction_bottom_at": "Γ", "least_direct_gap_eV": 5.77, "least_direct_gap_at": "Γ", "band_gap_with_spin_orbit_eV": 5.58}, "structure": {"cell": {"a": 5.841, "b": 5.915, "c": 10.124, "beta": 124.95}, "sites": [["Sr", "4e", 0.2594, 0.0367, 0.7504], ["Gd", "2a", 0, 0, 0], ["Sb", "2d", 0.5, 0, 0.5], ["O", "4e", 0.1863, 0.0241, 0.2674], ["O", "4e", 0.27, 0.6962, 0.0414], ["O", "4e", 0.3525, 0.2275, 0.0449]], "relaxed_in": "r²SCAN", "starting_structure": "a calculated one from the Open Quantum Materials Database"}, "ground_state": {"method": "r²SCAN", "program": "dft", "energy_above_hull_meV_per_atom": 0, "band_gap_eV": 4.53, "band_gap_with_spin_orbit_eV": 4.5, "magnetic_order": "antiferromagnetic", "kind_of_order_is_decided_in_this_method": false}, "notes_on_the_results": {"notes": ["The gap with spin–orbit coupling is HSE06's, less the 0.03 eV that the coupling takes from the gap in r²SCAN on this structure.", "The remaining notes are on the crystal's structure and ground state.", "Learned potentials relaxed some other structures of this formula and put them higher, and DFT didn't calculate them, so one may still be lower.", "The magnetic order is undecided, since the lowest states are too close to rank with confidence.", "The gap depends on the order: in r²SCAN and on the same k-points, another state, with a net moment of 7.0 μB per formula unit, has a gap that is 0.17 eV narrower."], "on_the_method": {"known_error": "In our tests on crystals other than halides to which it gave 4 to 6 eV, HSE06 missed 14 measured band gaps by 0.4 eV on average, nearly always too narrow, and 28 edges of absorption by as much, either way."}}, "run_times": {"this_property": ["HSE06 single point with band energies (20 atoms, 24 k-points, bands at 6 k-points, spin-polarised): 61 s on 16 vCPUs (AMD EPYC)."]}}